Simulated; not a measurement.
{"formula": "Ca4N2Te", "space_group": "Cmcm", "property": "electronic permittivity and Born charges", "method": {"name": "HSE06 perturbation theory, with the ions held, on the structure from r²SCAN", "program": "dft", "known_error": "In our tests of HSE06 on 19 crystals without moments, the electronic permittivity was typically 2% from the measured one, and at worst 35% too low."}, "notes": ["The indices and the reflectance, at normal incidence, hold well below the gap and above the vibrations, and the polarisability is by Clausius and Mossotti's relation. A single permittivity is a mean over directions, and the single index and the reflectance follow from the mean electronic permittivity. The principal indices are listed lowest first, and the birefringence is their spread.", "Tensors have x along a and y in the plane of a and b, and a Born tensor is that of the atom at its site's listed position, with a row for each direction of the field. An element's sites are numbered in the structure's order.", "The values leave out spin–orbit coupling."], "caution": "Some of these results are doubtful; see the notes after them.", "values": {"electronic_permittivity": 6.01, "refractive_index": 2.45, "principal_refractive_indices": [2.433, 2.449, 2.473], "birefringence": 0.04, "reflectance_below_the_gap": 0.177, "electronic_polarisability_Å3_per_formula_unit": 22.2, "electronic_permittivity_tensor": [[6.12, 0, 0], [0, 6.0, 0], [0, 0, 5.92]], "born_charges_e": [{"site": "Ca1", "mean": 2.32, "tensor": [[2.3, 0, 0], [0, 2.42, 0.03], [0, -0.06, 2.25]]}, {"site": "Ca2", "mean": 2.28, "tensor": [[2.02, 0, 0], [0, 2.57, 0], [0, 0, 2.24]]}, {"site": "Ca3", "mean": 2.02, "tensor": [[2.28, 0, 0], [0, 1.85, 0.17], [0, 0.08, 1.93]]}, {"site": "N", "mean": -3.29, "tensor": [[-3.4, 0, 0], [0, -3.25, -0.13], [0, -0.22, -3.21]]}, {"site": "Te", "mean": -2.07, "tensor": [[-2.07, 0, 0], [0, -2.2, 0], [0, 0, -1.93]]}]}, "structure": {"cell": {"a": 3.84, "b": 12.385, "c": 12.521}, "sites": [["Ca", "4a", 0, 0, 0], ["Ca", "4c", 0, 0.4212, 0.25], ["Ca", "8f", 0, 0.2596, 0.5946], ["N", "8f", 0, 0.3607, 0.0674], ["Te", "4c", 0, 0.1109, 0.25]], "relaxed_in": "r²SCAN", "starting_structure": "a calculated one from the Alexandria database"}, "ground_state": {"method": "r²SCAN", "program": "dft", "energy_above_hull_meV_per_atom": 103, "magnetic_order": "none"}, "notes_on_the_results": {"notes": ["Where the gap without exact exchange is narrow or closed, as it is here, HSE06's electronic permittivity can be far off.", "The structure's stability wasn't tested in HSE06. In r²SCAN a vibration at Γ is imaginary, at 58i cm⁻¹.", "The remaining notes are on the crystal's structure and ground state.", "Without spin–orbit coupling, a narrow gap in r²SCAN of a compound of Sb, Te, Hg or Tl can be too wide as well as too narrow."]}, "run_times": {"this_property": ["HSE06 single point (14 atoms, 24 k-points): 21 s on 16 vCPUs (Intel Xeon).", "HSE06 DFPT permittivity and Born charges with their ground state (14 atoms, 24 k-points, 384-point k-mesh for the field's response in a reduced basis, 6-point k-mesh for the exact exchange in that response): 56 min on 32 vCPUs (Intel Xeon).", "Together these used 30 vCPU-hours."]}}